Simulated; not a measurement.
{"formula": "Sr2SnO4", "space_group": "P4_2/ncm", "property": "Seebeck coefficient against doping and temperature", "of": {"carriers": "electrons"}, "method": {"name": "Boltzmann equation at a constant relaxation time, on HSE06's bands with spin–orbit coupling, as our own script fitted them to its levels and r²SCAN's", "program": "The DFT code and BoltzTraP2 26.3.1", "known_error": "In our only tests with gaps over 1 eV in r²SCAN, on three oxides and TiCoSb, whose gaps reach 2.2 eV, it fell short of all 14 measured coefficients, typically by a third."}, "notes": ["BoltzTraP2 interpolated the bands from 83 k-points that symmetry leaves distinct, and misses further points near the edges by about 3 meV.", "Each mass is that of one parabolic band with as many electrons and the same conductivity or Seebeck coefficient.", "The values without an axis are for grains of all orientations side by side.", "While one sign of carrier conducts, the coefficient depends on how the relaxation time changes with energy, and not on its length. The second set of values has scattering in proportion to the density of states, which in doped crystals missed measurements by more, nearly always falling short, and sometimes had the wrong sign.", "The highest power factor is sought among the dopings of 10¹⁷ to 10²¹ per cm³ that give the coefficient the carriers' own sign, and leave the Fermi level within 0.5 eV of the gap.", "Doping only moves the Fermi level in the static crystal's bands, which is crude at 10²¹ per cm³. Phonon drag and polarons are left out, and whether the crystal can be so doped or so heated isn't calculated.", "The remaining notes are on the crystal's structure and ground state.", "The gap in r²SCAN is typically 20 to 30% too narrow, by our tests."], "caution": "Some of these results are doubtful; see the notes after them.", "structure": {"origin_choice": 2, "cell": {"a": 5.773, "c": 12.502}, "sites": [["Sr", "8i", 0.0116, 0.0116, 0.1468], ["Sn", "4c", 0, 0, 0.5], ["O", "4a", 0.75, 0.25, 0], ["O", "4e", 0.25, 0.25, 0.4753], ["O", "8i", 0.0364, 0.0364, 0.6628]], "relaxed_in": "r²SCAN", "starting_structure": "a calculated one from the Materials Project"}, "values": {"net_doping_per_cm3": [1e+18, 1e+19, 1e+20, 1e+21], "seebeck_coefficient_microvolt_per_K": {"300 K": [-372, -184, -55, null], "600 K": [-462, -268, -103, null], "900 K": [-516, -320, -142, null]}, "seebeck_coefficient_with_scattering_by_density_of_states_microvolt_per_K": {"300 K": [-322, -143, -34, null], "600 K": [-412, -221, -69, null], "900 K": [-464, -269, -98, null]}, "seebeck_coefficient_by_axis_microvolt_per_K": {"a": {"300 K": [-372, -185, -55, null], "600 K": [-463, -269, -104, null], "900 K": [-518, -322, -144, null]}, "c": {"300 K": [-371, -183, -54, null], "600 K": [-460, -265, -101, null], "900 K": [-511, -314, -134, null]}}, "conductivity_over_relaxation_time_1e18_per_ohm_m_s": {"300 K": [0.072, 0.72, 6.7, null], "600 K": [0.07, 0.7, 6.7, null], "900 K": [0.068, 0.68, 6.5, null]}, "conductivity_over_relaxation_time_by_axis_1e18_per_ohm_m_s": {"a": {"300 K": [0.079, 0.79, 7.5, null], "600 K": [0.077, 0.77, 7.4, null], "900 K": [0.075, 0.75, 7.3, null]}, "c": {"300 K": [0.058, 0.58, 5.2, null], "600 K": [0.056, 0.55, 5.2, null], "900 K": [0.053, 0.53, 5.0, null]}}, "fermi_level_above_the_conduction_band_bottom_eV": {"300 K": [-0.04, 0.03, 0.19, null], "600 K": [-0.15, -0.02, 0.18, null], "900 K": [-0.27, -0.08, 0.16, null]}, "conductivity_mass_in_electron_masses": {"300 K": [0.39, 0.39, 0.42, null], "600 K": [0.4, 0.4, 0.42, null], "900 K": [0.41, 0.42, 0.43, null]}, "seebeck_mass_in_electron_masses": {"300 K": [0.39, 0.39, 0.4, null], "600 K": [0.39, 0.39, 0.4, null], "900 K": [0.4, 0.4, 0.4, null]}, "highest_power_factor_over_relaxation_time_1e10_W_per_m_K2_s": {"300 K": 2.6, "600 K": 7.3, "900 K": 13}, "doping_at_that_power_factor_per_cm3": {"300 K": 2e+19, "600 K": 6e+19, "900 K": 1e+20}, "seebeck_coefficient_at_that_power_factor_microvolt_per_K": {"300 K": -130, "600 K": -130, "900 K": -134}, "gap_of_these_bands_eV": 4.57}, "ground_state": {"method": "r²SCAN", "program": "dft", "energy_above_hull_meV_per_atom": 0, "magnetic_order": "none"}, "notes_on_the_results": {"notes": ["The bands are r²SCAN's, corrected by a fit to HSE06's own levels at 47 k-points. Near the edges the fit misses a point that is left out of it by about 9 meV, on average.", "The bands have a gap of 4.57 eV, against a gap of 3.62 eV in r²SCAN with spin–orbit coupling.", "Within 0.3 eV of their bottom, the conduction bands have minima at Γ (one valley). Near the valence band's top the fit misses one of HSE06's own levels by 30 meV.", "A null Seebeck coefficient at one doping is where the Fermi level would lie over 0.5 eV beyond the gap, which wasn't calculated.", "The remaining notes are on the crystal's structure and ground state.", "The crystal's relaxation began in space group Pccn with 28 atoms in the primitive cell, and ended within 0.03 Å of the higher symmetry of space group P4_2/ncm."]}, "run_times": {"this_property": ["r²SCAN+SOC single point with band energies, 4 runs (28 atoms, 24 k-points): from 26 s (bands at 5 k-points) to 71 s (bands at 55 k-points) on 16 vCPUs (AMD EPYC), summing to 2.9 min.", "Gaussian-process model of a hybrid's correction to the bands, 4 runs: 1 to 2 s each on 4 vCPUs (AMD EPYC), summing to 7 s.", "HSE06+SOC single point with band energies, 6 runs (28 atoms, 8 k-points, light settings): from 66 s to 2.5 min (both of those: bands at 6 k-points) on 32 vCPUs, summing to 9.9 min.", "BoltzTraP2, band interpolation and Boltzmann transport (28 atoms, 28 bands, 83 irreducible k-points): 7 s on 4 vCPUs (AMD EPYC).", "BoltzTraP2, band interpolation and search for valleys (28 atoms, 28 bands, 83 irreducible k-points): 3 s on 4 vCPUs (AMD EPYC).", "Together these used 6.1 vCPU-hours."]}}